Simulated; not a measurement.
{"formula": "HfPt5As", "space_group": "P4/mmm", "property": "electric field gradients and quadrupole couplings", "method": {"name": "r²SCAN", "program": "dft", "known_error": "In our tests on 74 crystals, 83 quadrupole couplings of various elements lay typically 10% from the measured ones, and within 25% four times in five, though small ones can be far off."}, "notes": ["The gradients are for atoms at rest. Vzz is the tensor's principal value of largest size. A coupling is the size of eQVzz/h, for the isotope's tabulated quadrupole moment Q (Stone, IAEA, INDC(NDS)-0833, 2021). A site's number counts its element's sites in the structure's order.", "Spin–orbit coupling is left out, which can move the gradients at and beside Hf and Pt. In our tests it moved some heavy elements' by next to nothing, and Bi's in Bi₂Se₃ by over half."], "caution": "Some of these results are doubtful; see the notes after them.", "structure": {"cell": {"a": 4.018, "c": 7.172}, "sites": [["Hf", "1a", 0, 0, 0], ["Pt", "1c", 0.5, 0.5, 0], ["Pt", "4i", 0, 0.5, 0.2774], ["As", "1d", 0.5, 0.5, 0.5]], "relaxed_in": "r²SCAN", "starting_structure": "a calculated one, made by putting other elements into a structure from the Materials Project or the Crystallography Open Database and relaxing it with the learned potential PET-OMat"}, "values": {"sites": {"Hf": {"Vzz_1e21_V_per_m2": -2.31, "asymmetry": 0.0, "isotope": "177Hf", "quadrupole_coupling_size_MHz": 188, "highest_NQR_line_MHz": 40.3}, "Pt1": {"Vzz_1e21_V_per_m2": null}, "Pt2": {"Vzz_1e21_V_per_m2": null}, "As": {"Vzz_1e21_V_per_m2": 3.87, "asymmetry": 0.0, "Vzz_axis": "along c", "isotope": "75As", "quadrupole_coupling_size_MHz": 29.1, "highest_NQR_line_MHz": 14.6}}}, "ground_state": {"method": "r²SCAN", "program": "dft", "energy_above_hull_meV_per_atom": 30, "magnetic_order": "none"}, "notes_on_the_results": {"notes": ["In 10²¹ V/m², Vzz comes out as −5.73 (asymmetry 0.00) at Pt1 and −6.3 (asymmetry 0.80) at Pt2. That isn't given as a value, since it's what is left of large parts that cancel, on which our codes have disagreed.", "By Löwdin's projections, As's p orbital along the axis of Vzz holds 1.14 electrons, and the two across it 1.22 each on average. These counts move charge from anions to cations, so they compare only between sites with like neighbours, and to about 0.03 electron. In our tests an imbalance of under 0.2 electron followed the gradient poorly.", "At Hf, a coarser mesh of k-points may change the gradient by up to a quarter, or by 0.04 × 10²¹ V/m² where it is small."]}, "run_times": {"this_property": ["r²SCAN single point with electric field gradients (7 atoms, 3,200 k-points): 15 s on 16 vCPUs (AMD EPYC).", "r²SCAN single point with electric field gradients (7 atoms, 1,536 k-points): 26 s on 4 vCPUs (AMD EPYC).", "r²SCAN single point (7 atoms, 720 k-points): 25 s on 4 vCPUs (AMD EPYC).", "Together these used 7.4 vCPU-minutes."]}}